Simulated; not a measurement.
{"formula": "C13H9FN2O4", "space_group": "P2_1", "property": "relaxed structure and formation energy", "method": {"name": "r²SCAN+rVV10", "program": "dft", "known_error": "On molecular and organic crystals with hydrogen in our tests, none with a Hubbard U, it put 14 formation energies 0.1 eV per atom below their measured enthalpies, and made volumes 5% too small, on average. Its competing phases and elements may have used any of our builds. Put on one zero, their energies agreed within 0.13 meV per atom in nine of ten, but about one magnetic run in fifty ended in another state."}, "notes": ["The hull is built from a list of measured and predicted phases of these elements, in the same method. Most of those were relaxed by a learned potential and then loosely by DFT, which in a few left the potential's cell as it was.", "The formation energy leaves out zero-point energy, which matters with so much hydrogen, and in our tests those of compounds rich in N–H bonds lay 0.06 to 0.19 eV per atom below their measured enthalpies.", "The cohesive energy is relative to free atoms, and not to free molecules.", "An organic compound can lie far above the hull and still keep, since its bonds change only over high barriers.", "The groups are judged by their atoms' distances, and leave out bonds to metals.", "A label such as C1 counts that element's sites, in the structure's order.", "The formation energy is relative to graphite, H₂ molecules, O₂ molecules, N₂ molecules and F₂ molecules.", "Our list of phases has no other structure of this formula, so none was compared.", "In a crystal of molecules, the gap in r²SCAN+rVV10 was typically 35 to 45% narrower than by G₀W₀ in our tests."], "values": {"formation_energy_eV_per_atom": -0.367, "energy_above_hull_meV_per_atom": 237, "cohesive_energy_eV_per_atom": 5.3, "band_gap_eV": 2.89, "gap_is_direct": true, "least_direct_gap_eV": 2.89, "density_g_per_cm3": 1.67, "volume_Å3_per_atom": 9.5, "magnetic_order": "none", "covalent_groups_of_non_metals_per_formula_unit": {"C13H9FN2O4": 1}, "dimensions_of_bonding": 0, "is_polar": true, "nearest_neighbours_Å": {"H–N": 1.02, "C–H": 1.08, "C–O": 1.2, "C–N": 1.37, "C–C": 1.38, "C–F": 1.4}, "neighbours": {"C1, C2, C4 and C8": "1 O at 1.20 to 1.21 Å, 1 N at 1.37 to 1.42 Å and 1 C at 1.48 to 1.56 Å", "C3 and C7": "3 C at 1.38 to 1.48 Å", "C5": "1 F at 1.40 Å, 1 N at 1.44 Å and 2 C at 1.51 and 1.56 Å", "C6, C9, C12 and C13": "1 H at 1.08 to 1.09 Å and 2 C at 1.38 to 1.40 Å (C–C–C 117 to 121°)", "C10 and C11": "2 H at 1.09 Å (108 to 109° apart) and 2 C at 1.50 to 1.52 Å (C–C–C 110 to 114°)", "H1, H3, H4, H5, H6, H7, H8 and H9": "1 C at 1.08 to 1.09 Å", "H2": "1 N at 1.02 Å, facing 1 O at 2.18 Å (N–H···O 146°)", "O1, O2, O3 and O4": "1 C at 1.20 to 1.21 Å", "N1": "3 C (1 at 1.41, 1 at 1.42 and 1 at 1.44 Å)", "N2": "1 H at 1.02 Å and 2 C at 1.37 and 1.39 Å (C–N–C 127°)", "F": "1 C at 1.40 Å"}, "lowest_mixture_of_other_formulas": [{"formula": "NH4HCO3", "space_group": "Pccn", "share_of_atoms": 0.431, "formation_energy_eV_per_atom": -0.965, "structure_is_from": "the Materials Project"}, {"formula": "C", "share_of_atoms": 0.397}, {"formula": "NH4HF2", "space_group": "Pmna", "share_of_atoms": 0.138, "formation_energy_eV_per_atom": -1.183, "structure_is_from": "the Materials Project"}, {"formula": "C3H3O3N3", "space_group": "C2/c", "share_of_atoms": 0.035, "formation_energy_eV_per_atom": -0.711, "structure_is_from": "the Materials Project"}], "energy_above_that_mixture_meV_per_atom": 237}, "structure": {"cell": {"a": 7.002, "b": 5.089, "c": 15.743, "beta": 100.83}, "sites": [["C", "2a", 0.049, 0, 0.1677], ["C", "2a", 0.1, 0.635, 0.3837], ["C", "2a", 0.1206, 0.6719, 0.8612], ["C", "2a", 0.1452, 0.497, 0.7271], ["C", "2a", 0.1623, 0.7188, 0.2979], ["C", "2a", 0.1648, 0.8246, 0.9348], ["C", "2a", 0.2346, 0.6742, 0.7979], ["C", "2a", 0.3058, 0.992, 0.4585], ["C", "2a", 0.3295, 0.9842, 0.9431], ["C", "2a", 0.37, 0.816, 0.3166], ["C", "2a", 0.3878, 0.0455, 0.379], ["C", "2a", 0.3977, 0.8321, 0.8054], ["C", "2a", 0.4439, 0.9888, 0.8793], ["H", "2a", 0.0758, 0.8231, 0.984], ["H", "2a", 0.1174, 0.7567, 0.5091], ["H", "2a", 0.3094, 0.2159, 0.3479], ["H", "2a", 0.3687, 0.1058, 1.0003], ["H", "2a", 0.4136, 0.8707, 0.2562], ["H", "2a", 0.4633, 0.6564, 0.3461], ["H", "2a", 0.4295, 0.6158, 0.1129], ["H", "2a", 0.4854, 0.8362, 0.7557], ["H", "2a", 0.4605, 0.6005, 0.6003], ["O", "2a", 0.0095, 0.4339, 0.388], ["O", "2a", 0.1814, 0.9489, 0.1309], ["O", "2a", 0.2006, 0.4365, 0.6618], ["O", "2a", 0.3511, 0.1151, 0.5252], ["N", "2a", 0.0281, 0.9028, 0.2494], ["N", "2a", 0.1698, 0.7899, 0.4537], ["F", "2a", 0.1554, 0.4912, 0.2479]], "relaxed_in": "r²SCAN+rVV10", "before_relaxation": {"source": "a measured one from the Crystallography Open Database", "space_group": "P2_1", "cell": {"a": 7.132, "b": 5.228, "c": 15.766, "beta": 101.24}, "sites": [["C", "2a", 0.0394, 0, 0.1684], ["C", "2a", 0.1, 0.6441, 0.3847], ["C", "2a", 0.1279, 0.6718, 0.8594], ["C", "2a", 0.1461, 0.5041, 0.7239], ["C", "2a", 0.1571, 0.7278, 0.299], ["C", "2a", 0.1735, 0.8187, 0.933], ["C", "2a", 0.235, 0.678, 0.7955], ["C", "2a", 0.308, 0.9877, 0.46], ["C", "2a", 0.3336, 0.9742, 0.9405], ["C", "2a", 0.3606, 0.8216, 0.3165], ["C", "2a", 0.3791, 0.0447, 0.3797], ["C", "2a", 0.3934, 0.8329, 0.8025], ["C", "2a", 0.4411, 0.9832, 0.8763], ["H", "2a", 0.094, 0.8237, 0.9765], ["H", "2a", 0.134, 0.7567, 0.5024], ["H", "2a", 0.3, 0.1967, 0.352], ["H", "2a", 0.356, 0.0877, 0.989], ["H", "2a", 0.394, 0.8637, 0.2629], ["H", "2a", 0.429, 0.6837, 0.344], ["H", "2a", 0.454, 0.5887, 0.118], ["H", "2a", 0.463, 0.8377, 0.7579], ["H", "2a", 0.487, 0.6017, 0.6017], ["O", "2a", 0.0085, 0.4512, 0.3886], ["O", "2a", 0.1654, 0.9481, 0.1306], ["O", "2a", 0.1958, 0.4508, 0.6583], ["O", "2a", 0.3591, 0.0987, 0.5279], ["N", "2a", 0.0223, 0.9093, 0.2511], ["N", "2a", 0.1722, 0.7927, 0.4549], ["F", "2a", 0.1475, 0.5073, 0.2484]]}}, "measured": ["Measured at 123 K: a = 7.132 Å, b = 5.228 Å, c = 15.766 Å and β = 101.24° (Maeno et al., Chem. Sci., 2015; COD 1518146). The relaxed volume is 4.4% smaller. In the measured cell, the relaxed fractional coordinates put every atom but H within 0.12 Å of its measured place, and every H within 0.28 Å. A measured place of H is often rough, above all where it was found with X-rays, which hardly see H and put it too near the atom that it is bonded to."], "notes_on_the_results": {"notes": ["DFT reaches this structure both by itself and after a learned potential has taken the relaxation's first steps. No distortion of lower symmetry was looked for, except any that an order of spins or orbitals brings, so the crystal may be unstable against one.", "The strongest bonds, judged by their lengths, form separate C₁₃H₉O₄N₂F groups, and the shortest contact between those is H–O at 2.18 Å. Between atoms other than H it is C–F at 2.84 Å.", "No moments survive from a start with parallel spins.", "The band gap is direct, at the zone-boundary point k = (0, 0, 0.5). The valence bands are as high at Γ, to within 0.01 eV. Here k is in the reciprocal axes of the conventional cell."]}, "run_times": {"relaxation_and_ground_state": ["The learned potential PET-MAD, first guess at the structure, which DFT may not use (58 atoms): 41 s on 4 vCPUs (Intel Xeon).", "r²SCAN+rVV10 single point, 2 runs (58 atoms, 18 k-points, spin-polarised): 20 s each on 16 vCPUs (AMD EPYC).", "r²SCAN+rVV10 relaxation, 4 runs (58 atoms): from 14 s (18 k-points, 2 steps) to 51 s (18 k-points, 15 steps) on 16 vCPUs (AMD EPYC), summing to 2.0 min.", "r²SCAN+rVV10 single point with band energies, 2 runs (58 atoms, 18 k-points): 12 s (bands at 10 k-points) and 24 s (bands at 51 k-points) on 16 vCPUs (AMD EPYC).", "Together these used 56 vCPU-minutes."]}}